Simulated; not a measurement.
{"formula": "AuAs2", "space_group": "Pa-3", "property": "orbital make-up of the electronic states", "method": {"name": "r²SCAN, with Löwdin's projections of the states", "program": "our DFT code", "known_error": "In our tests on 61 crystals, our DFT code and VASP agreed within 0.05 eV on a centre and 1 point on a share nine times in ten, but another choice of orbitals often changes a share by 10 to 60% of itself, and typically moves a centre by 0.1 eV, or by 0.3 for an early metal's d and 0.7 for a metal's p."}, "notes": ["Our DFT code projects the states on free atoms' orbitals, made orthogonal by Löwdin's method, and our own script averages over energy, so counts and shares are approximate.", "A shell's centre is the mean energy of the middle 80% of its filled states, over all its element's atoms, and its marks are the means around their 10% and 90% points. Its count includes its share of the bonds, so a formally empty shell has one too.", "Energies are from the Fermi level, and states are counted down to −12 eV, or −17 for As 4s and As 4p. A shell may have gaps between its marks, so its centre is a mean and needn't be a level. Weight in a distant band can pull a mark far out, and the centre too.", "Densities of states are of both spins, and are converged to about 5%, except beside narrow peaks and in dips. Those at the Fermi level are averaged over about 0.1 eV, so beside a steep edge they take in its tail.", "The rest of the states lies in shells that aren't named, such as most elements' outer s, or in no orbital, as between the atoms. Most metals' empty p shells aren't projected on, so their neighbours' counts and shares take in part of that weight.", "These states are calculated without spin–orbit coupling, which would split Au 5d."], "caution": "The crystal's structure or ground state is in some doubt; see the notes after the results.", "structure": {"cell": {"a": 6.253}, "sites": [["Au", "4a", 0, 0, 0], ["As", "8c", 0.3875, 0.3875, 0.3875]], "relaxed_in": "r²SCAN", "starting_structure": "a calculated one from the Alexandria database"}, "values": {"filled_shells": {"Au 5d": {"electrons_per_atom": 9.3, "centre_eV": -5.56, "lower_mark_eV": -6.7, "upper_mark_eV": -4.0}, "As 4s": {"electrons_per_atom": 1.8, "centre_eV": -11.11, "lower_mark_eV": -13.4, "upper_mark_eV": -4.1}, "As 4p": {"electrons_per_atom": 3.4, "centre_eV": -3.79, "lower_mark_eV": -7.7, "upper_mark_eV": -1.0}}, "states_at_the_fermi_level_per_eV_per_atom": 0.45, "mean_states_per_eV_per_atom_in_ranges_from_the_fermi_level": {"−1.5 to 0 eV": 0.34, "−0.3 to 0 eV": 0.4, "0 to 0.3 eV": 0.38, "0 to 1.5 eV": 0.43}, "shares_at_the_fermi_level_percent": {"As 4p": 68, "Au 5d": 18, "As 4s": 9, "the rest": 5}, "states_at_the_fermi_level_per_eV_per_atom_of_its_element": {"Au 5d": 0.24, "As 4s": 0.062, "As 4p": 0.46}}, "ground_state": {"method": "r²SCAN", "program": "our DFT code", "energy_above_hull_meV_per_atom": 41, "magnetic_order": "none"}, "notes_on_the_results": {"notes": ["Within 1.5 eV of the Fermi level the density of states, per eV and atom and averaged over about 0.1 eV, is highest (0.65) at +1.15 eV. Within 1.5 eV of the Fermi level it is lowest (0.19) at −0.90 eV.", "The remaining notes are on the crystal's structure and ground state.", "Another structure of this formula, one built by analogy with a form of AuGeAs, in space group C2/c, lies 36 meV per atom below the crystal."]}, "run_times": {"this_property": ["Our DFT code, r²SCAN single point with density of states (12 atoms, 6×6×6 k-mesh, 11×11×11 k-mesh for the density of states): 26 s on 16 vCPUs (Intel Xeon)."]}}